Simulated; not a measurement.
{"film": "amorphous InGaZnO₄ (cooled at 3 K/ps)", "defect": "one added H", "method": "Plane-wave PAW DFT in VASP 6.6.1, with the potentials In_d, Ga_d_GW, Zn, O and H, at 450 eV, in a periodic amorphous cell of about 72 metal atoms, made self-consistent at the one k-point (¼, ¼, ¼). Each run begins with a rough one in PBEsol, which in a charged cell gives a BRMIX warning, as it starts from neutral atoms. Every run is a single point at a structure that r²SCAN relaxed in our DFT code, in a cell that a learned potential had quenched. A defect's structure is a minimum from a search about one site. It needn't be the lowest there, nor its charge the stable one. The cell has one defect for about 100 O, and a uniform background cancels any charge. Its O are matched to the perfect film's by the least movement, which also names any vacant site, and a distance from the defect is from the nearest of that site and its H. r²SCAN and LAK are meta-GGAs, and HSE06 is a screened hybrid. A shift is a core electron's binding energy, as XPS sees it, less its element's mean in the perfect cell. An initial-state shift has no hole, and is that of the depth of r²SCAN's 1s level, for the metals too. A shift with the hole comes from the cost in total energy of taking an electron from one atom's O 1s, In 3d, Ga 2p or Zn 2p shell and out of the cell, while the valence electrons relax, without spin, and the atoms and the other core electrons are held. That cost less the 1s level's depth is set against its mean over eight O, or two atoms of that metal, drawn at random from the perfect cell, and the difference is added to the initial-state shift. A defect's cell is aligned with the perfect one on the levels of the half of the atoms that lie furthest from the defect. The atoms described are any hydroxyl's O, the nearest metal to any H on metal and, where electrons are trapped, the nearby metal or pair of metals whose spheres gain most s electrons in r²SCAN. Beside an H, those must also match the metals that hold the electrons in our DFT code. If that leaves no O or no metal, the most changed one is added, which is that within 4 Å whose 1s level the defect moves most, up or down. In, Ga and Zn count as bonded to O within 2.65, 2.35 and 2.5 Å, and to H within 2.45, 2.2 and 2.25, and H to O within 1.3.", "film's_making": "The film is modelled by 8 cubic, periodic and stoichiometric cells of 168 atoms, with no surface and no hydrogen of their own. A learned potential cooled each from a melt, at 3 K/ps from 1,900 to 700 K, at no pressure. r²SCAN relaxed the cells to zero pressure, though a cube keeps a shear stress of about 1 GPa, and aged them: it put a vacancy (neutral, and +2) or a proton at each O, or a hydride beside each metal atom, relaxed, undid that and relaxed again, and kept any form that was over 0.04 eV lower with no O–O or metal–metal bond. A wider search can still find lower ones. A sputtered or ALD film isn't made so, and its structure may differ.", "known_errors": "An initial-state shift can have the wrong sign beside a defect: in our first 450 or so defects, r²SCAN's hole added 0.4 to 1.0 eV at a hydroxyl, and took 0.3 to 1.0 eV from a metal with trapped electrons, 0.2 ± 0.1 from a hydride's metal and 0.1 ± 0.2 from an O beside a vacancy. Beside a charged defect that was alone, with no free carriers, the shifts would be roughly 0.2 eV higher for each positive charge and lower for each negative one, which can be 100% of them, and that isn't added. The few drawn atoms leave the zero of the shifts with a hole unsure by about 0.04 eV, or 8% of a shift of 0.5 eV. In five defects' cells, a cutoff of 600 eV or four k-points moved r²SCAN's shifts by at most 0.01 eV, or 2% of their mean size. Between gases, such shifts were within about 5% of those of PySCF with all electrons, though each metal had only two or three gases. No larger cell was tried, and no second code has repeated a film.", "lab_check": "Against hydroxyls' measured O 1s shifts in eight crystalline hydroxides and oxyhydroxides, r²SCAN's were 14% (0.16 eV) off on average, mostly too small, which passes our bar of 25%. LAK's and HSE06's were 12% off. In amorphous InGaZnO₄, ZnGa₂O₄ and ZnAl₂O₄, seven separations of O 1s from a metal's line, less the same in that metal's own oxide, were 92% (0.23 eV) off in r²SCAN, which misses that bar, though the sources themselves scatter by 0.1 to 0.3 eV. The shifts of metal–metal bonds in GaSe and InSe had the right sign and were 33% too small, but are too few for a test. No shift at a vacancy or a hydride was checked.", "series": "XPS shifts: added H atoms in amorphous InGaZnO₄ (cooled at 3 K/ps)", "cell": {"name": "cell 1, site 100", "atoms_with_no_defect": "In24 Ga24 Zn24 O96", "side_Å": 12.86, "film's_density_g/cm³": 5.88}, "charge": "−1", "hydrogen_is": "a hydroxyl", "atoms_within_4_Å_of_the_defect_or_described_below,_by_their_numbers_in_this_cell,_xyz_in_Å": "H 168: 0.00 0.00 0.00; O 139: -0.03 0.97 0.11; O 111: -0.15 -1.33 -1.49; In 6: -0.54 0.57 -2.26; Zn 68: -1.42 0.97 1.67; Ga 46: 1.80 1.52 0.41; O 166: 2.53 -0.10 -0.01; In 17: 1.39 -2.26 -0.09; O 96: -1.40 -0.90 2.19; O 72: 1.38 -2.12 2.12; Ga 31: 0.09 -1.20 3.20; O 113: -2.59 0.89 -2.07; O 85: -2.99 1.80 0.98; O 130: 2.05 2.46 1.93; O 138: 0.31 2.49 -2.77; O 121: 2.60 2.51 -0.93; O 100: 0.63 3.91 0.16; Zn 66: 2.77 -2.39 -2.25", "about_this_form": ["Its H is bonded as at charge +1, and metals nearby trap the two further electrons. Except in Ga-rich films with no In, such forms nearly always lie over their site's form at +1 in HSE06, even with the Fermi level at the conduction edge.", "The film doesn't go back once this defect is undone, so its changes include a lasting rearrangement."], "atoms": [{"line": "O 1s of atom 139", "is": "a hydroxyl's O", "neighbours_(and_how_many_O_each_metal_has)": "Ga at 1.94 Å (4 O), Zn at 2.08 Å (4 O), In at 2.46 Å (5 O); H at 0.979 Å", "from_the_defect_Å": 0.98, "in_the_perfect_film": "Ga at 1.80 Å (4 O), Zn at 1.96 Å (4 O), In at 2.16 Å (5 O)", "moved_from_there_Å": 0.96, "initial-state_shift_in_r²SCAN_eV": 1.57, "of_which_the_change_from_the_perfect_film_eV": 1.39, "shift_with_the_hole_eV": {"r²SCAN": 2.14, "LAK": 2.28, "HSE06": 2.19}}, {"line": "In 3d of atom 17", "is": "a metal with a share of the trapped electrons", "neighbours": "O at 2.22, 2.28, 2.29 and 2.44 Å; nearest metal Zn at 2.57 Å", "from_the_defect_Å": 2.66, "in_the_perfect_film": "O at 2.11, 2.12, 2.15, 2.16 and 2.35 Å; nearest metal Ga at 3.28 Å", "moved_from_there_Å": 0.91, "s_electrons_gained_in_r²SCAN": 0.22, "initial-state_shift_in_r²SCAN_eV": 0.46, "of_which_the_change_from_the_perfect_film_eV": -0.04, "shift_with_the_hole_eV": {"r²SCAN": -0.14, "LAK": -0.14, "HSE06": -0.2}}, {"line": "Zn 2p of atom 66", "is": "a metal with a share of the trapped electrons", "neighbours": "O at 2.01, 2.01 and 2.01 Å; nearest metal In at 2.57 Å", "from_the_defect_Å": 4.3, "in_the_perfect_film": "O at 1.97, 1.97, 1.99 and 1.99 Å; nearest metal Ga at 2.92 Å", "moved_from_there_Å": 0.23, "s_electrons_gained_in_r²SCAN": 0.06, "initial-state_shift_in_r²SCAN_eV": 0.73, "of_which_the_change_from_the_perfect_film_eV": 0.51, "shift_with_the_hole_eV": {"r²SCAN": 0.05, "LAK": -0.03, "HSE06": -0.01}}], "other_atoms_within_4_Å": {"columns": "the atom (and its neighbours), its distance from the defect in Å, its initial-state shift in r²SCAN, and the change in that from the perfect film, in eV", "rows": ["O 111 (In2Zn) 2.00 -0.30 -0.43", "In 6 (5 O, was 4 O) 2.39 0.54 -0.13", "Zn 68 (4 O) 2.39 -0.32 0.26", "Ga 46 (4 O) 2.40 0.16 0.10", "O 166 (InGa2, was InGaZn2) 2.53 -0.03 -0.39", "O 96 (GaZn2) 2.75 -0.13 0.17", "O 72 (In3Ga) 3.30 0.32 -0.10", "Ga 31 (4 O) 3.41 0.13 -0.06", "O 113 (InZn3) 3.44 0.24 -0.02", "O 85 (GaZn2) 3.63 -0.31 -0.04", "O 130 (Ga2Zn) 3.73 -0.03 -0.26", "O 138 (In3Ga) 3.73 0.79 -0.07", "O 121 (Ga3) 3.74 0.00 -0.21", "O 100 (Ga3) 3.97 -0.11 -0.31"]}, "initial-state_shifts_in_r²SCAN_of_the_cell's_95_O_other_than_a_hydroxyl's": {"mean_change_from_the_perfect_film_of_the_10_within_4_Å_eV": -0.17, "greatest_eV": {"here": 0.83, "at_the_same_sites_in_the_perfect_film": 0.87}, "number_over_+0.8_eV": {"here": 1, "at_the_same_sites_in_the_perfect_film": 1}}, "rough_addition_to_the_shifts_beside_the_defect_if_it_were_alone,_with_no_background_or_free_carriers,_as_a_point_charge_in_the_film's_calculated_static_permittivity_eV": -0.21, "mean_seconds_for_one_hole_on_16_vCPUs,_with_the_last_two_starting_from_r²SCAN's_orbitals": {"the start in PBEsol": 260, "r²SCAN": 507, "LAK": 580, "HSE06": 2919}, "run_times": ["r²SCAN ground state, with core levels and field gradients, in VASP, 2 runs (168 to 169 atoms): 471 to 915 s each on 16 vCPUs (Intel Xeon).", "single points with a core hole in r²SCAN, then LAK, then HSE06, in VASP, 3 runs (169 atoms): 3,820 to 5,044 s each on 16 vCPUs (AMD EPYC, Intel Xeon).", "LAK ground state, with core levels and field gradients, in VASP (169 atoms): 713 s on 16 vCPUs (Intel Xeon).", "HSE06 ground state, with core levels and field gradients, in VASP (169 atoms): 2,516 s on 16 vCPUs (AMD EPYC)."]}